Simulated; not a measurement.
{"formula": "Sc5As4P", "space_group": "I4/m", "property": "electric field gradients and quadrupole couplings", "method": {"name": "r²SCAN", "program": "dft", "known_error": "In our tests on 74 crystals, 83 quadrupole couplings of various elements lay typically 10% from the measured ones, and within 25% four times in five, though small ones can be far off."}, "notes": ["The gradients are for atoms at rest. Vzz is the tensor's principal value of largest size. A coupling is the size of eQVzz/h, for the isotope's tabulated quadrupole moment Q (Stone, IAEA, INDC(NDS)-0833, 2021). A site's number counts its element's sites in the structure's order."], "caution": "Some of these results are doubtful; see the notes after them.", "values": {"sites": {"Sc1": {"Vzz_1e21_V_per_m2": 0.33, "asymmetry": 0.0, "isotope": "45Sc", "quadrupole_coupling_size_MHz": 1.76, "highest_NQR_line_MHz": 0.377}, "Sc2": {"Vzz_1e21_V_per_m2": 0.04, "asymmetry": 0.02, "isotope": "45Sc", "quadrupole_coupling_size_MHz": 0.218, "highest_NQR_line_MHz": 0.047}, "As": {"Vzz_1e21_V_per_m2": 0.47, "asymmetry": 0.13, "Vzz_axis": "at right angles to c (towards a neighbouring Sc)", "isotope": "75As", "quadrupole_coupling_size_MHz": 3.5, "highest_NQR_line_MHz": 1.75}, "P": {"Vzz_1e21_V_per_m2": 0.5, "asymmetry": 0.0}}}, "structure": {"cell": {"a": 8.605, "c": 5.447}, "sites": [["Sc", "2a", 0, 0, 0], ["Sc", "8h", 0.2047, 0.4013, 0], ["As", "8h", 0.0987, 0.6997, 0], ["P", "2b", 0, 0, 0.5]], "relaxed_in": "r²SCAN", "starting_structure": "a calculated one from the Alexandria database"}, "ground_state": {"method": "r²SCAN", "program": "dft", "energy_above_hull_meV_per_atom": 4, "magnetic_order": "none"}, "notes_on_the_results": {"notes": ["At As, a coarser mesh of k-points changes the gradient by 5%.", "Among the atoms of As, Vzz lies along 2 different directions.", "By Löwdin's projections, As's p orbital along the axis of Vzz holds 1.38 electrons, and the two across it 1.38 each on average. These counts move charge from anions to cations, so they compare only between sites with like neighbours, and to about 0.03 electron. In our tests an imbalance of under 0.2 electron followed the gradient poorly.", "At Sc1, Sc2 and P, a coarser mesh of k-points may change the gradient by up to a quarter, or by 0.04 × 10²¹ V/m² where it is small."]}, "run_times": {"this_property": ["r²SCAN single point with electric field gradients, 2 runs (10 atoms): 12 s (1,215 k-points) and 18 s (2,048 k-points) on 16 vCPUs (AMD EPYC).", "r²SCAN single point (10 atoms, 500 k-points): 30 s on 4 vCPUs (AMD EPYC).", "Together these used 10 vCPU-minutes."]}}